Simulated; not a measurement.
{"formula": "La3Ru2Cu4", "space_group": "C2/m", "property": "electric field gradients and quadrupole couplings", "method": {"name": "r²SCAN", "program": "dft", "known_error": "In our tests on 74 crystals, 83 quadrupole couplings of various elements lay typically 10% from the measured ones, and within 25% four times in five, though small ones can be far off."}, "notes": ["The gradients are for atoms at rest. Vzz is the tensor's principal value of largest size. A coupling is the size of eQVzz/h, for the isotope's tabulated quadrupole moment Q (Stone, IAEA, INDC(NDS)-0833, 2021). A site's number counts its element's sites in the structure's order."], "caution": "Some of these results are doubtful; see the notes after them.", "structure": {"cell": {"a": 10.988, "b": 4.222, "c": 8.301, "beta": 103.99}, "sites": [["La", "2a", 0, 0, 0], ["La", "4i", 0.3249, 0, 0.3468], ["Ru", "4i", 0.3906, 0, 0.7265], ["Cu", "4i", 0.0461, 0, 0.3824], ["Cu", "4i", 0.2762, 0, 0.9463]], "relaxed_in": "r²SCAN", "starting_structure": "a calculated one from the Alexandria database"}, "values": {"sites": {"La1": {"Vzz_1e21_V_per_m2": -5.2, "asymmetry": 0.02, "isotope": "139La", "quadrupole_coupling_size_MHz": 25.9, "highest_NQR_line_MHz": 5.55}, "La2": {"Vzz_1e21_V_per_m2": -6.21, "asymmetry": 0.0, "isotope": "139La", "quadrupole_coupling_size_MHz": 30.9, "highest_NQR_line_MHz": 6.63}, "Ru": {"Vzz_1e21_V_per_m2": 3.53, "asymmetry": 0.24, "isotope": "101Ru", "quadrupole_coupling_size_MHz": 39.3, "highest_NQR_line_MHz": 11.7}, "Cu1": {"Vzz_1e21_V_per_m2": 3.93, "asymmetry": 0.32, "Vzz_axis": "at 88° to its shortest bond (to Cu)", "isotope": "63Cu", "quadrupole_coupling_size_MHz": 20.9, "highest_NQR_line_MHz": 10.6}, "Cu2": {"Vzz_1e21_V_per_m2": 3.65, "asymmetry": 0.09, "Vzz_axis": "at 89° to its shortest bond (to Cu)", "isotope": "63Cu", "quadrupole_coupling_size_MHz": 19.4, "highest_NQR_line_MHz": 9.71}}}, "ground_state": {"method": "r²SCAN", "program": "dft", "energy_above_hull_meV_per_atom": 72, "magnetic_order": "none"}, "notes_on_the_results": {"notes": ["By Löwdin's projections, Cu1's d orbitals hold 9.69 electrons, and dxy + dx²−y² − (dxz + dyz)/2 − dz² is −0.05, with z along the axis of Vzz; Cu2's d orbitals hold 9.72 electrons, and dxy + dx²−y² − (dxz + dyz)/2 − dz² is −0.04, with z along the axis of Vzz. These counts move charge from anions to cations, so they compare only between sites with like neighbours, and to about 0.03 electron. A positive imbalance makes Vzz more positive, but uneven p orbitals, which aren't counted, often outweigh it.", "At La1, La2 and Ru, a coarser mesh of k-points may change the gradient by up to a quarter, or by 0.04 × 10²¹ V/m² where it is small."]}, "run_times": {"this_property": ["r²SCAN single point with electric field gradients, 2 runs (9 atoms): 43 s (1,176 k-points) and 57 s (2,430 k-points) on 16 vCPUs (AMD EPYC).", "r²SCAN single point (9 atoms, 480 k-points): 24 s on 16 vCPUs (AMD EPYC).", "Together these used 33 vCPU-minutes."]}}